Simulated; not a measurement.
{"formula": "Ba2NiTe4O10Cl2", "space_group": "P-1", "property": "effective masses", "method": {"name": "r²SCAN+U without spin–orbit coupling or phonons, as the bare bands' conductivity masses, averaged over each edge's carriers at 300 K", "program": "The DFT code and BoltzTraP2 26.3.1"}, "notes": ["A carrier's mass is the harmonic mean over directions.", "The distance to the next band is the least at one k-point, among the states within 0.1 eV of the edge.", "The moments are held in their order, which a real crystal may have lost at 300 K. Another order, even of nearly the same energy, can halve or double a heavy mass.", "Values are capped at 50 mₑ. A heavier mass is only rough, and the interpolation's noise can make it far too light.", "These masses can depend strongly on the U, and with the same U two codes differed by a quarter in one of our tests. Real carriers in such a crystal may hop as small polarons, which are left out.", "The remaining notes are on the crystal's structure and ground state.", "In our tests on oxides of divalent Mn or Ni, the gap in r²SCAN with a U was mostly too narrow, by up to 1.8 eV.", "r²SCAN+U can choose the wrong magnetic order, or give one to a crystal that really has none."], "caution": "Some of these results are doubtful; see the notes after them.", "values": {"electron_mass_mₑ": 3.0, "electron_masses_by_direction_mₑ": {"at 9° from [11−1]": 1.9, "at 8° from [111]": 3.1, "at 25° from [1−10]": 7.2}, "electron_density_of_states_mass_mₑ": 3.1, "effective_density_of_conduction_states_at_300_K_per_cm3": 1.4e+20, "distance_to_the_next_conduction_band_of_its_spin_eV": 0.09, "hole_mass_mₑ": 27, "hole_masses_by_direction_mₑ": {"at 3° from [11−1]": 14, "at 11° from [1−10]": 37, "at 21° from [111]": "over 50"}, "hole_density_of_states_mass_mₑ": 9.6, "effective_density_of_valence_states_at_300_K_per_cm3": 7.5e+20, "distance_to_the_next_valence_band_of_its_spin_eV": 0.13}, "structure": {"cell": {"a": 5.531, "b": 7.846, "c": 8.992, "alpha": 92.51, "beta": 101.71, "gamma": 111.06}, "sites": [["Ba", "2i", 0.2875, 0.1661, 0.3883], ["Ni", "1a", 0, 0, 0], ["Te", "2i", 0.0478, 0.6267, 0.362], ["Te", "2i", 0.4725, 0.8129, 0.1024], ["Cl", "2i", 0.1449, 0.3323, 0.0897], ["O", "2i", 0.1352, 0.8373, 0.4951], ["O", "2i", 0.1621, 0.0725, 0.8154], ["O", "2i", 0.2363, 0.5104, 0.4963], ["O", "2i", 0.3759, 0.0221, 0.1144], ["O", "2i", 0.4032, 0.7569, 0.3037]], "relaxed_in": "r²SCAN+U (U = 2.4 eV on Ni)", "starting_structure": "a calculated one from the Open Quantum Materials Database"}, "ground_state": {"method": "r²SCAN+U", "program": "dft", "energy_above_hull_meV_per_atom": 0, "magnetic_order": "antiferromagnetic"}, "notes_on_the_results": {"notes": ["Holes: 14.0 mₑ at 3° from [11−1], 37.1 at 11° from [1−10] and 73 at 21° from [111], with a harmonic mean of 26.8. Their density-of-states mass, with all bands and valleys, is 9.61 mₑ. At the edge's own wavevector, the next band of its spin lies 0.16 eV lower. Among the states within 0.1 eV of the edge, that vertical distance falls to about 0.13 eV.", "The magnetic cell is twice as large as the crystal's primitive cell. That folds the bands, so the next band can be the same one, brought from another wavevector."], "on_the_method": {"known_error": "We have no test on magnets or on bands as narrow as its holes', whose masses depend strongly on the functional and the U, and whose real carriers often hop as small polarons."}}, "run_times": {"this_property": ["r²SCAN+U single point with band energies, 7 runs (38 atoms, 60 k-points, spin-polarised): from 1.7 min (bands at 46 k-points) to 4.8 min (bands at 294 k-points) on 16 vCPUs, summing to 22 min.", "BoltzTraP2, band interpolation and Boltzmann transport (38 atoms, 18 bands, 407 irreducible k-points): 7 s on 4 vCPUs (AMD EPYC).", "Together these used 6.0 vCPU-hours."]}}